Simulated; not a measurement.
{"formula": "La5Si3O13", "space_group": "P6_3/m", "property": "surface energy and band edges", "of": {"face": "(1 0 -1 0)", "termination": "2 O, with SiO at 0.59 Å beneath it as cut"}, "method": {"name": "r²SCAN on a slab, with HSE06 for the band edges that are marked so", "program": "dft", "known_error": "Magnets with a gap are untested, and on ten faces of other crystals ionisation energies were on average 0.8 eV too low in r²SCAN and 0.4 eV off in HSE06, and up to 1.7 and 1.1 too low."}, "notes": ["Those differ slightly, which adds to the error of any difference between the runs, and can by itself fail a check.", "The slab was started in the crystal's magnetic order, and no other was tried at the face.", "The band edges given are the crystal's own.", "Broken Si–O bonds may be left dangling, and a face that rebonds can have a far lower energy and other band edges.", "The surface stress is rough: in our test on one face of a metal, it went from 0.8 to 1.9 N/m with the mesh and the thickness.", "The cut breaks 14.2 La–O (2.50 to 2.90 Å) and 2.8 Si–O (1.63 Å) bonds per nm², for the two new faces together.", "The slab's atoms weren't shaken in DFT, so any distortion that orders the orbitals at the face may have been missed. In our tests with a U on six faces whose ions have a choice of orbitals, shaking lowered two surface energies, by 12 and 23%.", "The slab is bare and stoichiometric. A learned potential (PET-OMat) chose its cut and starting positions, from which r²SCAN relaxed it, with its middle held. A reconstruction may have been missed.", "The remaining notes are on the crystal's structure and ground state.", "r²SCAN can choose the wrong magnetic order, or give one to a crystal that really has none."], "caution": "Some of these results are doubtful; see the notes after them.", "structure": {"cell": {"a": 9.787, "c": 7.215}, "sites": [["La", "4f", "1/3", "2/3", 0.0085], ["La", "6h", 0.0118, 0.2435, 0.25], ["Si", "6h", 0.4, 0.3676, 0.25], ["O", "2a", 0, 0, 0.25], ["O", "6h", 0.1585, 0.6822, 0.25], ["O", "6h", 0.5298, 0.122, 0.25], ["O", "12i", 0.093, 0.344, 0.5693]], "relaxed_in": "r²SCAN", "starting_structure": "a calculated one from the Materials Project", "slab": {"atoms": 126, "thickness_A": 25.4, "surface_cell": {"a": 7.22, "b": 9.79, "gamma": 90.0}}}, "values": {"surface_energy_J_per_m2": 0.66, "ionisation_energy_eV": 3.83, "electron_affinity_eV": 3.67, "ionisation_energy_hse06_eV": 3.77, "electron_affinity_hse06_eV": 3.3, "work_function_eV": 3.88, "gap_at_face_eV": 0.0, "tensile_surface_stress_averaged_over_directions_N_per_m": 0.8, "outer_atoms_move_out_from_slab_middle_A": {"O": {"least": -0.29, "greatest": -0.15}}}, "ground_state": {"method": "r²SCAN", "program": "dft", "energy_above_hull_meV_per_atom": 49, "magnetic_order": "antiferromagnetic"}, "notes_on_the_results": {"notes": ["The slab has no gap. That may be because its faces have states of their own, but also because its d or f electrons have filled other orbitals than in the crystal, so all its values are doubtful.", "HSE06 was run on a mesh that is coarse for a slab with no gap, so its band edges are less sure.", "The surface stress isn't converged with thickness: a thinner slab gives 0.2 N/m.", "Another cut of this face gives 0.57 J/m².", "The remaining notes are on the crystal's structure and ground state.", "In r²SCAN, a gap as narrow as this crystal's is often half the real one, or less."]}, "run_times": {"this_property": ["The learned potential PET-OMat, first guess at the structure, which DFT may not use (42 atoms): 11 s on 4 vCPUs (AMD EPYC).", "The learned potential PET-OMat, screening and relaxations of candidate slabs, 4 runs: from 2.4 min (at most 96 atoms, 1 face) to 27 min (at most 200 atoms, 9 faces) on 16 vCPUs (AMD EPYC), summing to 39 min.", "r²SCAN relaxation in a fixed cell, 2 runs (84 atoms, spin-polarised, cell with vacuum): 15 s (9 k-points, 6 steps) and 23 s (6 k-points, 14 steps) on one H100 GPU.", "r²SCAN relaxation in a fixed cell, 3 runs (84 atoms, spin-polarised, cell with vacuum): from 5.9 min (12 k-points, 10 steps) to 7.8 min (6 k-points, 14 steps) on 16 vCPUs, summing to 21 min.", "r²SCAN single point (84 atoms, 9 k-points, spin-polarised, cell with vacuum): 4.3 min on 16 vCPUs (Intel Xeon).", "r²SCAN single point, 3 runs (84 atoms, cell with vacuum): from 5 s (12 k-points) to 7 s (9 k-points, spin-polarised) on one H100 GPU, summing to 19 s.", "r²SCAN single point, 4 runs (42 atoms): from 37 s (48 k-points) to 4.4 min (48 k-points, spin-polarised) on 4 vCPUs, summing to 11 min.", "r²SCAN relaxation in a fixed cell, 9 runs (spin-polarised, cell with vacuum): from 6.1 min (84 atoms, 12 k-points, 10 steps) to 46 min (126 atoms, 6 k-points, 19 steps) on 16 vCPUs (AMD EPYC), summing to 2.4 h.", "r²SCAN relaxation in a fixed cell, 2 runs (126 atoms, 12 k-points, spin-polarised, cell with vacuum): 13 min (6 steps) and 21 min (9 steps) on 32 vCPUs (AMD EPYC).", "r²SCAN single point, 11 runs: from 36 s (84 atoms, 6 k-points, cell with vacuum) to 5.2 min (42 atoms, 384 k-points, spin-polarised) on 16 vCPUs, summing to 28 min.", "r²SCAN single point, 3 runs (126 atoms, spin-polarised, cell with vacuum): from 11 min (48 k-points) to 14 min (30 k-points) on 32 vCPUs (AMD EPYC), summing to 38 min.", "r²SCAN single point with band energies, 4 runs (spin-polarised): from 27 s (42 atoms, 36 k-points, bands at 1 k-point) to 12 min (126 atoms, 12 k-points, bands at 14 k-points, cell with vacuum) on 16 vCPUs, summing to 19 min.", "r²SCAN single point with band energies, 2 runs (126 atoms, 30 k-points, bands at 14 k-points, spin-polarised, cell with vacuum): 17 to 20 min each on 32 vCPUs (AMD EPYC).", "HSE06 single point with band energies (42 atoms, 3×3×3 k-mesh, bands at 3 k-points, spin-polarised): 2.3 min on 32 vCPUs (AMD EPYC).", "HSE06 single point with band energies, 3 runs (42 atoms, 3×3×3 k-mesh, spin-polarised): from 3.1 min to 5.6 min (both of those: bands at 9 k-points) on 32 vCPUs, summing to 13 min.", "HSE06 single point, 5 runs (84 atoms, cell with vacuum): from 3.8 min (9 k-points) to 19 min (6 k-points, spin-polarised) on 16 vCPUs (AMD EPYC), summing to 47 min.", "r²SCAN relaxation in a fixed cell (126 atoms, 20 k-points, spin-polarised, cell with vacuum, 5 steps): 4.6 h on 16 vCPUs (AMD EPYC).", "Together these used 222 vCPU-hours and 57 s of an H100.", "These runs were for 5 cuts of its faces together."]}}